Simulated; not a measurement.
{"formula": "CuS2", "space_group": "Pnnm", "property": "band gap", "method": {"name": "HSE06, without phonons or spin–orbit coupling", "program": "dft", "known_error": "In our tests HSE06 closed several narrow gaps, of up to 0.3 eV, and an optical one of 0.75 eV. A zero can also be false where the real crystal has a lower symmetry."}, "notes": ["The calculation keeps the crystal's symmetry, so it could miss a gap that needs orbitals or charges to order, or atoms to pair."], "structure": {"cell": {"a": 4.719, "b": 5.79, "c": 3.594}, "sites": [["Cu", "2a", 0, 0, 0], ["S", "4g", 0.1716, 0.3949, 0]], "relaxed_in": "r²SCAN", "starting_structure": "a calculated one from the Materials Project"}, "values": {"band_gap_eV": 0.0}, "measured": ["Measured on CuS2 (pyrite, Pa-3): band gap 0 eV (a metal, no gap).", "Measured on CuS2 (Pa-3): band gap 0 eV (a metal, no gap)."], "ground_state": {"method": "r²SCAN", "program": "dft", "energy_above_hull_meV_per_atom": 7, "band_gap_eV": 0.0, "magnetic_order": "none"}, "run_times": {"this_property": ["HSE06 single point with band energies (6 atoms, 192 k-points, bands at 4 k-points): 66 s on 16 vCPUs (AMD EPYC).", "HSE06 single point (6 atoms, 192 k-points): 15 s on 16 vCPUs (AMD EPYC).", "Together these used 22 vCPU-minutes."]}}